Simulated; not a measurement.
{"material": "amorphous Zn₅₂Sn₄₈ oxide", "family": "amorphous oxide semiconductors", "design": {"base": "Zn", "second": "Sn", "second_percent": 48, "third": null, "third_percent": 0, "fourth": null, "fourth_percent": 0}, "nominal_atomic_percent": {"O": 59.68, "Sn": 19.35, "Zn": 20.97}, "method": "One cell of this glass, which learned potentials quenched from the melt and DFT then relaxed. One cell's values scatter about the glass's. Springs kept the hot anions from pairing. So fast a quench leaves more disorder than a real glass has, and the composition may really crystallise or unmix. VASP then calculated the cells in r²SCAN+rVV10 at one k-point, without spin. A cell counts as relaxed if no force is over 0.15 eV/Å. A learned potential proposes how the ions follow a strain or a field, and directions in which it slides are pinned. That can leave one cell's modulus a fifth too high. The moduli are Voigt's averages, an upper bound. Neighbours are counted within 1.32 times the cation's usual distance to its three nearest anions, and their means are over the cations. The mean bond length averages each kind of bond's median. The formation energy is from the elements' crystals and molecules, whose runs had their own cutoff and k-meshes, with no correction. The electrons' responses are plain r²SCAN's. ε∞ is from our DFT code, by perturbation theory on a 3×3×3 mesh, with the cells as VASP had relaxed them. The ions' part of κ is VASP's, with Born charges from a finite field at one k-point. The spectrum is VASP's, of independent electrons on a 3×3×3 mesh, with the empty bands raised by HSE06's shift. Tauc's line is fitted where α is 30,000 to 200,000 per cm, and no gap is given where it ends well below the cells' lowest transitions. The index is at 633 nm, from our DFT code's ε∞, with that spectrum's dispersion.", "check_against_measurements": {"summary": "Against measurements on dense films and bulk glasses of oxides and oxynitrides, this method's mean error, and its root-mean-square error in a change, were: density 1% low and 5% (45 cases); Young's modulus 18% low and 21% (29 cases); index 1% high and 3% (34 cases); dielectric constant κ 3% low and 37% (76 cases); Tauc gap 13% low and 23% (31 cases, and 1 with no value). Over amorphous materials of all sorts, they were 1% high and 2% for 50 bond lengths, and 1% high and 13% for 53 coordination numbers. No formation energy or thermal conductivity was compared. Those cases had ε∞ from VASP's finite field at one k-point, so the index and κ with our DFT code's ε∞ haven't been compared with measurements.", "properties": {"density": {"bar": "met", "least_change_taken_as_resolved": "12%"}, "Young's modulus": {"bar": "missed, with an error in a change of 21% (23% among films), against a bar of 11% and 64% for predicting no change", "least_change_taken_as_resolved": "26%"}, "refractive index": {"bar": "missed, with an error in a change of 4.1% among films, against a bar of 3.5% and 19% for predicting no change", "least_change_taken_as_resolved": "7%"}, "dielectric constant κ": {"bar": "missed, with an error in a change of 37% (45% among films), against a bar of 15% and 90% for predicting no change", "least_change_taken_as_resolved": "57%"}, "mean bond length": {"bar": "missed, with an error in a change of 2.7% among films, against a bar of 2% and 22% for predicting no change", "least_change_taken_as_resolved": "4%"}, "mean coordination number": {"bar": "missed, with an error in a change of 13% (15% among films), against a bar of 10% and 69% for predicting no change", "least_change_taken_as_resolved": "17%"}}}, "atoms_in_the_cell": {"O": 59, "Sn": 19, "Zn": 21}, "density_g_per_cm3": 6.266, "youngs_modulus_gpa": 116.241, "mean_coordination": 5.125, "mean_bond_length_angstrom": 2.041, "formation_energy_ev_per_atom": -1.675, "static_dielectric_constant": 14.197, "refractive_index": 2.138, "bulk_modulus_gpa": 112.877, "shear_modulus_gpa": 43.753, "electronic_dielectric_constant": 4.323, "hse06_gap_between_levels_at_gamma_ev": 2.338, "failures": [], "structure_from_the_learned_potential": {"cubic_cell_side_angstrom": 10.673, "positions_angstrom": {"O": [[9.858, 8.452, 8.55], [6.581, 5.081, 8.866], [0.493, 7.676, 0.129], [6.826, 1.737, 2.328], [1.91, 2.73, 0.894], [4.261, 8.875, 2.879], [5.994, 5.661, 3.488], [9.816, 9.059, 4.841], [6.456, 2.386, 7.389], [4.131, 4.331, 7.136], [3.788, 0.814, 7.379], [8.806, 7.887, 2.183], [0.002, 5.24, 1.508], [9.857, 2.819, 1.676], [3.783, 8.78, 10.631], [2.505, 4.438, 3.086], [9.622, 2.867, 6.982], [5.632, 2.222, 10.091], [0.307, 3.737, 4.362], [8.889, 0.24, 7.598], [1.444, 4.567, 6.395], [3.576, 8.896, 6.136], [7.489, 1.053, 5.322], [10.175, 6.19, 3.949], [1.857, 6.546, 8.538], [4.889, 0.287, 4.824], [3.236, 6.139, 0.853], [3.589, 3.84, 9.616], [2.011, 9.936, 4.206], [3.324, 0.727, 10.181], [4.82, 3.818, 1.665], [8.163, 3.257, 4.046], [7.256, 9.947, 3.25], [1.725, 7.255, 2.922], [8.835, 5.944, 10.142], [1.528, 2.561, 7.972], [9.551, 0.25, 2.145], [1.202, 10.282, 1.565], [2.437, 2.079, 5.008], [8.242, 10.188, 10.288], [5.494, 6.731, 6.602], [3.862, 1.213, 2.23], [10.201, 1.141, 4.641], [6.444, 7.422, 1.089], [7.898, 4.686, 1.745], [1.849, 9.374, 8.741], [9.386, 6.224, 7.164], [7.041, 7.657, 8.876], [3.571, 6.21, 4.558], [7.095, 4.778, 6.062], [0.398, 4.656, 9.508], [5.979, 10.038, 8.116], [8.502, 2.621, 9.991], [1.412, 7.308, 5.641], [0.305, 0.799, 9.797], [5.903, 10.375, 0.888], [7.494, 8.418, 6.473], [1.145, 0.427, 6.68], [5.146, 3.369, 4.435]], "Sn": [[6.457, 3.693, 2.846], [7.352, 6.359, 7.357], [5.085, 5.136, 5.463], [8.451, 1.184, 3.515], [5.369, 3.556, 8.576], [1.44, 5.431, 4.543], [2.098, 0.698, 8.547], [2.999, 0.278, 5.616], [7.871, 2.904, 6.072], [7.978, 9.378, 8.447], [2.179, 4.457, 8.25], [3.902, 2.424, 0.492], [10.382, 6.546, 9.003], [5.405, 0.015, 2.862], [9.36, 4.176, 0.226], [10.615, 7.161, 2.067], [0.698, 2.565, 5.928], [2.903, 8.155, 4.296], [0.369, 1.354, 1.097]], "Zn": [[3.418, 2.762, 3.547], [10.034, 10.461, 6.168], [7.451, 6.533, 2.492], [0.162, 9.469, 9.915], [9.523, 1.724, 8.653], [3.007, 10.102, 1.162], [1.856, 4.699, 1.19], [4.076, 5.515, 2.529], [5.383, 8.621, 6.873], [4.597, 7.683, 1.286], [10.068, 7.298, 5.632], [7.233, 1.245, 0.14], [4.953, 10.145, 9.79], [5.766, 0.745, 6.615], [2.097, 8.122, 7.307], [2.44, 7.444, 10.26], [7.63, 9.183, 1.185], [9.647, 4.307, 3.158], [0.239, 10.165, 3.476], [7.869, 9.108, 4.789], [6.899, 6.333, 10.307]]}}, "structure_relaxed_by_dft": {"cubic_cell_side_angstrom": 10.661, "positions_angstrom": {"O": [[9.847, 8.444, 8.537], [6.58, 5.066, 8.863], [0.49, 7.659, 0.122], [6.814, 1.736, 2.323], [1.903, 2.717, 0.904], [4.254, 8.873, 2.871], [5.982, 5.657, 3.491], [9.812, 9.053, 4.832], [6.457, 2.388, 7.382], [4.131, 4.317, 7.13], [3.793, 0.817, 7.382], [8.796, 7.885, 2.203], [10.653, 5.237, 1.51], [9.841, 2.809, 1.678], [3.787, 8.779, 10.603], [2.491, 4.443, 3.076], [9.613, 2.865, 6.977], [5.627, 2.208, 10.083], [0.301, 3.733, 4.365], [8.87, 0.24, 7.585], [1.453, 4.567, 6.389], [3.57, 8.893, 6.125], [7.478, 1.059, 5.309], [10.17, 6.187, 3.945], [1.861, 6.534, 8.524], [4.887, 0.296, 4.815], [3.248, 6.133, 0.835], [3.581, 3.831, 9.61], [2.022, 9.939, 4.187], [3.312, 0.727, 10.168], [4.811, 3.809, 1.66], [8.149, 3.26, 4.037], [7.246, 9.934, 3.243], [1.732, 7.262, 2.9], [8.826, 5.937, 10.125], [1.52, 2.559, 7.965], [9.531, 0.245, 2.138], [1.19, 10.242, 1.545], [2.439, 2.086, 5.008], [8.247, 10.171, 10.28], [5.479, 6.721, 6.606], [3.852, 1.207, 2.225], [10.191, 1.14, 4.637], [6.44, 7.409, 1.102], [7.873, 4.686, 1.729], [1.843, 9.357, 8.734], [9.382, 6.198, 7.165], [7.028, 7.648, 8.873], [3.56, 6.207, 4.556], [7.09, 4.782, 6.05], [0.405, 4.64, 9.51], [5.981, 10.027, 8.098], [8.48, 2.623, 9.981], [1.405, 7.309, 5.626], [0.301, 0.804, 9.786], [5.894, 10.359, 0.885], [7.512, 8.377, 6.459], [1.148, 0.422, 6.668], [5.145, 3.36, 4.433]], "Sn": [[6.447, 3.691, 2.839], [7.346, 6.353, 7.354], [5.072, 5.131, 5.458], [8.444, 1.191, 3.508], [5.365, 3.545, 8.575], [1.438, 5.428, 4.543], [2.091, 0.695, 8.537], [3.006, 0.285, 5.612], [7.864, 2.909, 6.063], [7.971, 9.364, 8.437], [2.176, 4.45, 8.245], [3.894, 2.416, 0.491], [10.376, 6.539, 8.996], [5.401, 0.019, 2.858], [9.344, 4.171, 0.23], [10.604, 7.161, 2.064], [0.697, 2.561, 5.921], [2.9, 8.151, 4.285], [0.366, 1.343, 1.098]], "Zn": [[3.403, 2.766, 3.529], [10.03, 10.436, 6.171], [7.441, 6.533, 2.515], [0.153, 9.46, 9.919], [9.505, 1.723, 8.645], [3.011, 10.086, 1.172], [1.844, 4.691, 1.171], [4.067, 5.517, 2.517], [5.357, 8.602, 6.889], [4.6, 7.689, 1.275], [10.045, 7.29, 5.633], [7.233, 1.234, 0.145], [4.95, 10.158, 9.766], [5.785, 0.738, 6.595], [2.08, 8.119, 7.29], [2.446, 7.452, 10.233], [7.629, 9.17, 1.195], [9.63, 4.312, 3.162], [0.242, 10.153, 3.478], [7.864, 9.077, 4.768], [6.892, 6.321, 10.31]]}}, "run_times": ["r²SCAN response to a field in our DFT code, 4 runs (99 to 102 atoms): 26 to 38 s each on one H100."]}